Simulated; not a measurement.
{"formula": "Ca2LaInTe4", "space_group": "P2/m", "property": "Bader charges", "method": {"name": "r²SCAN+rVV10, with Bader's analysis of the density", "program": "our DFT code", "known_error": "In our tests on over 100 crystals, our DFT code's and VASP's mean charges of an element differed by 0.01 e in the median, and by about 0.3 e at most, in perchlorates, where our DFT code's match a calculation with all the electrons."}, "notes": ["Sites are numbered by element in the order of the structure's list, and are given only where an element's atoms differ by 0.05 e or more.", "A Bader charge is not an oxidation state: in a salt it's usually smaller, and in an alloy it also counts how the atoms share the space.", "Our own script averages the atoms' charges, and gives any maximum of the density on a bond between two like atoms of a non-metal or metalloid to those atoms.", "Electrons between the atoms, as in an electride, count as an atom's unless the density has a maximum there.", "The values leave out spin–orbit coupling."], "caution": "The crystal's structure or ground state is in some doubt; see the notes after the results.", "structure": {"cell": {"a": 7.801, "b": 4.573, "c": 8.038, "beta": 108.82}, "sites": [["Ca", "1a", 0, 0, 0], ["Ca", "1f", 0, 0.5, 0.5], ["La", "1e", 0.5, 0.5, 0], ["In", "1g", 0.5, 0, 0.5], ["Te", "2m", 0.2448, 0, 0.7522], ["Te", "2n", 0.2397, 0.5, 0.2377]], "relaxed_in": "r²SCAN+rVV10", "starting_structure": "a calculated one from the Alexandria database"}, "values": {"mean_charges_e": {"Ca": 1.47, "La": 1.74, "In": 0.5, "Te": -1.3}, "charges_of_unlike_sites_e": {"Ca1": 1.45, "Ca2": 1.5}, "mean_basin_volumes_Å3": {"Ca": 15.2, "La": 24.1, "In": 27.7, "Te": 47.3}}, "ground_state": {"method": "r²SCAN+rVV10", "program": "our DFT code", "energy_above_hull_meV_per_atom": 100, "magnetic_order": "none"}, "notes_on_the_results": {"notes": ["The remaining notes are on the crystal's structure and ground state.", "The ground state's bands, in r²SCAN+rVV10, touch or overlap only slightly, and that functional can close a real gap."]}, "run_times": {"this_property": ["Our DFT code, r²SCAN+rVV10 single point with Bader charges (8 atoms, 336 k-points): 19 s on 16 vCPUs (AMD EPYC)."]}}